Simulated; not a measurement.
{"formula": "NpCm2N4", "space_group": "Pbam", "property": "electric field gradients and quadrupole couplings", "method": {"name": "r²SCAN", "program": "dft", "known_error": "In our tests on 74 crystals, none a known magnet or with a U, 83 quadrupole couplings lay typically 10% from the measured ones, but small ones can be far off, and in four salts with nearly degenerate d orbitals Fe's Mössbauer splittings were mostly 1.6 to 3 times too large."}, "notes": ["The gradients are for atoms at rest. Vzz is the tensor's principal value of largest size. A coupling is the size of eQVzz/h, for the isotope's tabulated quadrupole moment Q (Stone, IAEA, INDC(NDS)-0833, 2021). A site's number counts its element's sites in the structure's order.", "Spin–orbit coupling is left out, which can move the gradients at and beside Np and Cm. In our tests it moved some heavy elements' by next to nothing, and Bi's in Bi₂Se₃ by over half.", "The gradients are those of the magnetic state, whose order, uneven filling of the orbitals or slight distortion can give a site a gradient or an asymmetry that the structure's symmetry forbids. Where it makes a site's atoms differ, the largest is given. An NQR line leaves out the hyperfine field of that order, which would split it.", "The remaining notes are on the crystal's structure and ground state.", "Nearly all the compounds of Cm from which the hull is built are copies of like elements' compounds, so a missing competing phase is likelier than usual.", "A partly filled 5f shell has several states in r²SCAN, and a calculation can end in one that is up to 0.1 eV per atom above the lowest, with another gap and another ranking of the magnetic orders.", "The ground state's moments on neptunium are the spins alone, without the orbital moments that spin–orbit coupling brings. The real moments on neptunium, and their order, may be quite different, or they may vanish.", "r²SCAN puts the filled 5f levels of neptunium too high and the empty ones too low, so the real gap may be much wider than r²SCAN's.", "The ground state's two gaps alone don't show whether spin–orbit coupling has inverted the bands.", "With spin–orbit coupling a gap in r²SCAN is usually too narrow, unless the bands are inverted, so it needn't be nearer the real one than the gap without.", "r²SCAN can choose the wrong magnetic order, or give one to a crystal that really has none."], "caution": "Some of these results are doubtful; see the notes after them.", "structure": {"cell": {"a": 5.895, "b": 9.884, "c": 3.552}, "sites": [["Np", "2a", 0, 0, 0], ["Cm", "4h", 0.0634, 0.3229, 0.5], ["N", "4g", 0.1377, 0.8098, 0], ["N", "4h", 0.2277, 0.0448, 0.5]], "relaxed_in": "r²SCAN", "starting_structure": "a guess, made by putting other elements into another crystal's structure, with its cell estimated from like compounds, by learned potentials and a fit to DFT's volumes"}, "values": {"sites": {"Np": {"Vzz_1e21_V_per_m2": null}, "Cm": {"Vzz_1e21_V_per_m2": null}, "N1": {"Vzz_1e21_V_per_m2": -0.36, "asymmetry": 0.95, "Vzz_axis": "along c", "isotope": "14N", "quadrupole_coupling_size_MHz": 0.179, "highest_NQR_line_MHz": 0.176}, "N2": {"Vzz_1e21_V_per_m2": -0.62, "asymmetry": 0.05, "Vzz_axis": "towards a neighbouring Cm", "isotope": "14N", "quadrupole_coupling_size_MHz": 0.308, "highest_NQR_line_MHz": 0.235}}}, "ground_state": {"method": "r²SCAN", "program": "dft", "energy_above_hull_meV_per_atom": 0, "magnetic_order": "ferromagnetic"}, "notes_on_the_results": {"notes": ["In 10²¹ V/m², Vzz comes out as −52.3 (asymmetry 0.78) at Np and −28.4 (asymmetry 0.08) at Cm. That isn't given as a value, since the f shell may be partly filled, and this calculation can't be relied on for which of its orbitals are filled.", "By Löwdin's projections, N1's p orbital along the axis of Vzz holds 1.35 electrons, and the two across it 1.31 each on average; N2's p orbital along the axis of Vzz holds 1.33 electrons, and the two across it 1.32 each on average. These counts move charge from anions to cations, so they compare only between sites with like neighbours, and to about 0.03 electron. In our tests an imbalance of under 0.2 electron followed the gradient poorly.", "Where the asymmetry is near 1, Vzz's sign and axis say little.", "The remaining notes are on the crystal's structure and ground state.", "The gap depends on the magnetic order: on the k-points of the final runs in r²SCAN, an order with opposed spins at +4.5 meV per Np or Cm atom has a gap about 0.5 eV wider than the given order's."]}, "run_times": {"this_property": ["r²SCAN single point with electric field gradients (14 atoms, 192 k-points, spin-polarised): 53 s on 16 vCPUs (Intel Xeon).", "r²SCAN single point (14 atoms, 192 k-points, spin-polarised): 43 s on 16 vCPUs (Intel Xeon).", "Together these used 26 vCPU-minutes."]}}